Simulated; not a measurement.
{"formula": "Sr3CaCu4O8", "space_group": "Pmmm", "property": "band gap", "method": {"name": "HSE06, without phonons or spin–orbit coupling", "program": "dft", "known_error": "In our tests on nine magnetic oxides of copper, HSE06's gap was always wider than the measured one, by 1.4 eV on average."}, "notes": ["The remaining notes are on the crystal's structure and ground state.", "r²SCAN can choose the wrong magnetic order, or give one to a crystal that really has none."], "structure": {"cell": {"a": 3.372, "b": 3.901, "c": 15.558}, "sites": [["Sr", "1a", 0, 0, 0], ["Sr", "2q", 0, 0, 0.2527], ["Ca", "1c", 0, 0, 0.5], ["Cu", "2t", 0.5, 0.5, 0.1262], ["Cu", "2t", 0.5, 0.5, 0.3777], ["O", "1f", 0.5, 0.5, 0], ["O", "1h", 0.5, 0.5, 0.5], ["O", "2s", 0.5, 0, 0.1266], ["O", "2s", 0.5, 0, 0.3818], ["O", "2t", 0.5, 0.5, 0.2524]], "relaxed_in": "r²SCAN", "starting_structure": "a calculated one from the Materials Project"}, "values": {"band_gap_eV": 2.18, "gap_type": null, "least_direct_gap_eV": null, "sizes_of_the_largest_moments_within_atomic_spheres_μB": {"Cu": 0.64}}, "ground_state": {"method": "r²SCAN", "program": "dft", "energy_above_hull_meV_per_atom": 17, "band_gap_eV": 0.12, "magnetic_order": "antiferromagnetic"}, "notes_on_the_results": {"notes": ["Whether the gap is direct is left open, since the calculated cell, of 32 atoms, is nearly 8 copies of a smaller one, whose bands it folds together."]}, "run_times": {"this_property": ["HSE06 single point with band energies, 2 runs (32 atoms, 16 k-points, spin-polarised): 1.7 min (bands at 6 k-points) and 1.9 min (bands at 9 k-points) on 16 vCPUs (AMD EPYC)."]}}